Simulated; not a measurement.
{"formula": "Cu2ZnB2O6", "space_group": "P2_1/c", "property": "orbital make-up of the electronic states", "method": {"name": "r²SCAN+U (U = 3 eV on Cu), with Löwdin's projections of the states", "program": "our DFT code", "known_error": "In our tests on eleven compounds of Cr to Ni, VASP's U, which acts on other orbitals than our DFT code's, gave the d states 1 to 9 points more of the valence edge, in one made the lowest empty state another band's, and moved the d states' centre up by up to 0.4 eV and the anion's p down by up to 0.6 in the five where those were compared, while another choice of orbitals often changes a share by 10 to 60% of itself."}, "notes": ["Our DFT code projects the states on free atoms' orbitals, made orthogonal by Löwdin's method, and our own script averages over energy, so counts and shares are approximate.", "A shell's centre is the mean energy of the middle 80% of its filled states, over all its element's atoms, and its marks are the means around their 10% and 90% points. Its count includes its share of the bonds, so a formally empty shell has one too.", "What a shell has below the lowest energy that is counted, as in the 2s bands of N, O and F, is left out, so its count can be short.", "In our tests against measurement (in arXiv:1505.05245 and arXiv:2007.11150), r²SCAN put the d states of Zn and Cd 1.6 to 3.2 eV too high.", "Energies are from the valence-band top, and states are counted down to −12 eV, or −17 for Zn 3d. A shell may have gaps between its marks, so its centre is a mean and needn't be a level. Weight in a distant band can pull a mark far out, and the centre too.", "The U lowers the filled states of the shell that it acts on and raises the empty ones, so these figures depend on its size.", "The shares of the highest filled and the lowest empty state are means over any states that are degenerate with them. Those within 0.3 eV can differ, since a flatter band nearby can outweigh that state.", "The rest of the states lies in shells that aren't named, such as most elements' outer s, or in no orbital, as between the atoms. Most metals' empty p shells aren't projected on, so their neighbours' counts and shares take in part of that weight.", "The remaining notes are on the crystal's structure and ground state.", "In our tests on ten oxides and oxychlorides of divalent Cu, the gap in r²SCAN with a U missed measured ones by 0.4 eV on average, and was from 1.0 too narrow to 0.4 too wide.", "r²SCAN+U can choose the wrong magnetic order, or give one to a crystal that really has none."], "caution": "The crystal's structure or ground state is in some doubt; see the notes after the results.", "values": {"filled_shells": {"Cu 3d": {"electrons_per_atom": 9.2, "centre_eV": -3.33, "lower_mark_eV": -5.6, "upper_mark_eV": -1.4}, "Zn 3d": {"electrons_per_atom": 9.9, "centre_eV": -4.21, "lower_mark_eV": -5.5, "upper_mark_eV": -2.3}, "B 2p": {"electrons_per_atom": 1.1, "centre_eV": -5.49, "lower_mark_eV": -8.3, "upper_mark_eV": -2.5}, "O 2p": {"electrons_per_atom": 5.1, "centre_eV": -3.7, "lower_mark_eV": -7.4, "upper_mark_eV": -0.9}}, "shares_within_0.3_eV_of_the_valence_band_top_percent": {"O 2p": 71, "Cu 3d": 18, "Zn 3d": 7, "B 2p": 1, "the rest": 4}, "shares_within_0.3_eV_of_the_conduction_band_bottom_percent": {"Cu 3d": 66, "O 2p": 27, "B 2p": 1, "the rest": 6}, "shares_of_the_highest_filled_state_percent": {"O 2p": 74, "Zn 3d": 13, "Cu 3d": 12, "the rest": 2}, "shares_of_the_lowest_empty_state_percent": {"Cu 3d": 66, "O 2p": 26, "B 2p": 1, "the rest": 7}}, "structure": {"cell": {"a": 3.252, "b": 14.861, "c": 9.166, "beta": 94.71}, "sites": [["Cu", "4e", 0.1663, 0.2406, 0.1216], ["Cu", "4e", 0.1948, 0.0432, 0.6368], ["Zn", "4e", 0.2857, 0.6381, 0.6323], ["B", "4e", 0.3161, 0.6522, 0.0952], ["B", "4e", 0.346, 0.0799, 0.1656], ["O", "4e", 0.1591, 0.1164, 0.0414], ["O", "4e", 0.1788, 0.5733, 0.0361], ["O", "4e", 0.1872, 0.1558, 0.738], ["O", "4e", 0.2761, 0.7333, 0.0281], ["O", "4e", 0.3973, 0.506, 0.7053], ["O", "4e", 0.4842, 0.1519, 0.2627]], "relaxed_in": "r²SCAN+U (U = 3 eV on Cu)", "starting_structure": "a calculated one from the Materials Cloud three-dimensional crystals database, as copied in the data set Massive Atomic Diversity"}, "ground_state": {"method": "r²SCAN+U", "program": "our DFT code", "energy_above_hull_meV_per_atom": 42, "magnetic_order": "antiferromagnetic"}, "notes_on_the_results": {"notes": ["The remaining notes are on the crystal's structure and ground state.", "The electrons with a U may settle in several states, and this is the lowest that a search found in this cell."]}, "run_times": {"this_property": ["Our DFT code, r²SCAN+U single point with density of states (44 atoms, 72 k-points, 408-point k-mesh for the density of states, spin-polarised): 12 min on 16 vCPUs (AMD EPYC)."]}}